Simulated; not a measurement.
{"formula": "C8H10Br2", "space_group": "C2/c", "property": "spin–orbit splittings at the band edges", "method": {"name": "r²SCAN with spin–orbit coupling", "program": "dft", "known_error": "In our tests on 11 semiconductors with no atom heavier than tellurium, r²SCAN's split-off energies were typically 5% under the measured ones (in Carrier and Wei, arXiv:cond-mat/0403409), while its gaps are usually too narrow, and its spin splittings have had only one test against measurement (Sakano et al., arXiv:1205.3005)."}, "notes": ["The bands, and so the gap, were made self-consistent with spin–orbit coupling, with no atom moved.", "The crystal has an inversion, which with time reversal keeps every level twofold, so no band's spins are split.", "Coordinates of k are in the reciprocal axes of the conventional cell.", "The remaining notes are on the crystal's structure and ground state.", "In a crystal of molecules, the gap in r²SCAN+rVV10 was typically 35 to 45% narrower than by G₀W₀ in our tests."], "structure": {"cell": {"a": 18.953, "b": 4.45, "c": 12.463, "beta": 128.63}, "sites": [["C", "8f", 0.0093, 0.1944, 0.1233], ["C", "8f", 0.0661, -0.0004, 0.9061], ["C", "8f", 0.088, 0.2562, 0.2444], ["C", "8f", 0.1289, 0.163, 0.3873], ["H", "8f", 0.0041, 0.2942, 0.4671], ["H", "8f", 0.0413, 0.2086, 0.8479], ["H", "8f", 0.1078, 0.0641, 1.0144], ["H", "8f", 0.1566, 0.3626, 0.4534], ["H", "8f", 0.1872, 0.0188, 0.4257], ["Br", "8f", 0.1713, 0.5057, 0.2428]], "relaxed_in": "r²SCAN+rVV10", "starting_structure": "a measured one from the Crystallography Open Database"}, "values": {"r²SCAN_gap_without_the_coupling_eV": 4.23, "r²SCAN_gap_with_the_coupling_eV": 4.22, "valence_top_at": "near k = (0.08, 0.53, −0.04)", "conduction_bottom_at": "near k = (0.65, 0.41, −0.69)", "valence_spin_splitting_meV": 0, "valence_spin_splitting_coefficient_α_eV_Å": 0, "conduction_spin_splitting_meV": 0, "conduction_spin_splitting_coefficient_α_eV_Å": 0}, "ground_state": {"method": "r²SCAN+rVV10", "program": "dft", "energy_above_hull_meV_per_atom": 158, "magnetic_order": "none"}, "notes_on_the_results": {"notes": ["Without the coupling, neither edge is a threefold level that lies clear of the other bands, so no split-off energy is given.", "The remaining notes are on the crystal's structure and ground state.", "Its volume ends 8% smaller than in the measured structure from which it began. The calculation leaves out thermal and zero-point expansion."]}, "run_times": {"this_property": ["r²SCAN single point (40 atoms, 24 k-points): 11 s on 4 vCPUs (AMD EPYC).", "r²SCAN single point (40 atoms, 96 k-points): 6 s on 16 vCPUs (AMD EPYC).", "r²SCAN single point with band energies, 3 runs (40 atoms, 24 k-points): from 5 s (bands at 15 k-points) to 9 s (bands at 47 k-points) on 16 vCPUs (AMD EPYC), summing to 22 s.", "r²SCAN+SOC single point with band energies (40 atoms, 24 k-points, with a search for the band edges over many further k-points): 13 s on 16 vCPUs (AMD EPYC).", "Together these used 12 vCPU-minutes."]}}